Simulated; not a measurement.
{"formula": "Mg5Rh2AgIn2", "space_group": "P4/mbm", "property": "plasma frequency and Fermi velocity", "method": {"name": "r²SCAN", "program": "The DFT code and BoltzTraP2 26.3.1", "known_error": "In our tests on 28 metals, its plasma frequencies missed the measured ones by 13% in the median and were mostly too high, most of all in the magnets Fe and FeSn, at 1.7 and 2.6 times the measured."}, "notes": ["BoltzTraP2 interpolated the bands from 160 irreducible k-points. The sums over the Fermi surface are at 300 K, without spin–orbit coupling. The plasma frequency is Drude's, unscreened. All electrons are taken to have one mean free path λ, which isn't calculated. Correlations that make electrons heavier are left out."], "values": {"plasma_frequency_eV": 4.14, "rms_fermi_velocity_1e5_m_per_s": 6.17, "resistivity_times_mean_free_path_1e-16_ohm_m2": 19.8, "lowest_plasma_frequency_eV": 2.95, "highest_plasma_frequency_eV": 5.84, "resistivity_times_mean_free_path_along_best_axis_1e-16_ohm_m2": 10.6, "resistivity_times_mean_free_path_along_worst_axis_1e-16_ohm_m2": 35.3}, "structure": {"cell": {"a": 9.579, "c": 4.108}, "sites": [["Mg", "2c", 0, 0.5, 0.5], ["Mg", "8j", 0.0791, 0.2049, 0.5], ["Rh", "4g", 0.3796, 0.8796, 0], ["Ag", "2a", 0, 0, 0], ["In", "4g", 0.1716, 0.6716, 0]], "relaxed_in": "r²SCAN", "starting_structure": "a calculated one from the Alexandria database"}, "ground_state": {"method": "r²SCAN", "program": "dft", "energy_above_hull_meV_per_atom": 81, "magnetic_order": "none"}, "notes_on_the_results": {"notes": ["The plasma frequency is 2.95 eV in the ab plane and 5.84 along c, with a root mean square of 4.14. On their own k-mesh, these sums have 0.32 states per eV and atom at the Fermi level.", "The resistivity times λ is 35.3 × 10⁻¹⁶ Ω m² in the ab plane and 10.6 along c, with a harmonic mean of 19.8."]}, "run_times": {"this_property": ["r²SCAN single point with band energies, 5 runs (20 atoms, 112 k-points): from 20 s (bands at 72 k-points) to 68 s (bands at 320 k-points) on 16 vCPUs, summing to 3.6 min.", "BoltzTraP2, band interpolation and Boltzmann transport, 3 runs (20 atoms): from 5 s (11 bands, 33 irreducible k-points) to 14 s (12 bands, 160 irreducible k-points) on 4 vCPUs (Intel Xeon), summing to 27 s.", "Together these used 59 vCPU-minutes."]}}